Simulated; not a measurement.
{"material": "amorphous Ge₀.₉Ca₀.₁O₁.₉ on Si₃Ge", "family": "amorphous insulators on silicon, germanium and other cubic channels", "design": {"channel": "Si3Ge", "host": "Ge", "guest": "Ca", "share": 0.1, "nitrogen": 0}, "what": "one periodic stack of amorphous Ge₀.₉Ca₀.₁O₁.₉ and Si₃Ge(001), with two interfaces", "formula": "Ca4Ge64O100Si64", "method": "A stack is periodic, with two abrupt interfaces on Si₃Ge(001), and has no native oxide, interlayer, hydrogen or fixed charge. The insulator has just enough extra anions to take the electrons of the faces' cut bonds. The channel is an unstrained, ordered cell of eight atoms, and not a random alloy. The insulator was melted and quenched between the faces by the learned potential PET-MAD, with every mass set to 25 u, under restraints that keep the channel whole, its back bonds free of anions, the anions apart and the film unpolarised. Then r²SCAN relaxed it for up to about eight steps at one k-point, with the channel's inner planes held, and lined up the two sides by the potentials at their atoms. The insulator's edges are medians over 6 cells of the glass alone, which PET-MAD quenched and r²SCAN relaxed. They are from PBE0 with 1/ε∞ of exact exchange, in one snapshot of PET-MAD's zero-point and 300 K vibrations. The channel's edges are HSE06's at r²SCAN's lattice, with the valence edge raised as spin–orbit coupling raises r²SCAN's. The code is our DFT code, but for the channel's lattice and spin–orbit shift and the glass's ε∞, which are VASP's.", "check_against_measurements": {"summary": "This method failed its check, against internal photoemission from one group on 12 channels and photoemission from seven groups on silicon. Between channels, a change in the insulator's conduction edge over the channel's valence edge was 0.68 eV off (root mean square), where 0.5 was allowed and predicting no change gives 0.70. A change of insulator was 0.69 eV off for electrons, against 0.64, and 0.87 for holes, against 0.92. Without silica, both were about twice as far off as predicting no change. Against internal photoemission, the conduction edges of insulators other than silica lay 0.5 eV too low on silicon, on average, and 0.5 eV too high on germanium. Barriers for holes were 0.7 eV too high on average, and Al₂O₃'s and HfO₂'s on silicon 0.9 to 2.3 eV too high. Nine of the alloy channels weren't compared, SiGe among them. The channel's gap, which the barrier for electrons subtracts, is unchecked, as are the density, the permittivity and the bonds.", "properties": {}}, "caveats": ["The potential feels no long-range field, and it sets where the ions near the interface end up, and so the interface's dipole. Melting eight pairs again in r²SCAN moved their mean barriers by up to 0.7 eV, and the standard errors leave that out.", "A stack has a gap if r²SCAN gives it over 0.3 eV at its one k-point. The others are averaged in, and the mean is unsound if they are the majority.", "By our own rule, a cell is partly crystallised if its cations' strongest Bragg peak is over half a perfect crystal's. Glassy ones have 0.15 to 0.4 of it, and some lie between.", "The hybrid's gaps of these glasses can miss those of real films by about 2 eV either way. Silica's is 9.9 eV against a measured 8.9 (Afanas'ev and Stesmans, 2000)."], "this_stack": {"electron_barrier_ev": 0.756, "hole_barrier_ev": 4.713, "r2scan_gap_at_one_k_point_ev": 0.798}, "mean_of_all_stacks": {"electron_barrier_ev": null, "hole_barrier_ev": null, "percent_with_a_gap": 30.0}, "partly_crystallised": false, "strongest_bragg_peak_of_the_cations": 0.168, "mean_atom_of_the_channel_faces": {"bonds_to_insulator_anions": 2.125, "bonds_to_insulator_cations": 0.0, "bonds_along_the_face": 0.0, "share_with_under_four_bonds": 0.0}, "largest_force_left_ev_angstrom": 0.084, "quench_ps": 14.7, "structure_from_learned_potential": {"lattice_angstrom": [[10.99, 0.0, 0.0], [0.0, 10.99, 0.0], [0.0, 0.0, 32.652]], "sites_fractional": [["Si", 0.9624, 0.9737, 0.4245], ["Si", 0.2563, 0.2517, 0.4254], ["Si", 0.0068, 0.593, 0.445], ["Si", 0.2426, 0.7338, 0.424], ["Si", 0.5139, 0.0296, 0.4228], ["Si", 0.7306, 0.2165, 0.4211], ["Si", 0.5359, 0.5551, 0.4248], ["Si", 0.7544, 0.7589, 0.4341], ["Ge", 0.1305, 0.3721, 0.3802], ["Si", 0.3781, 0.1377, 0.3785], ["Ge", 0.1226, 0.8763, 0.3838], ["Si", 0.3847, 0.6357, 0.3797], ["Ge", 0.6258, 0.3815, 0.3858], ["Si", 0.875, 0.12, 0.3784], ["Ge", 0.6232, 0.8735, 0.3845], ["Si", 0.883, 0.6456, 0.3855], ["Si", 0.9997, 0.2495, 0.3378], ["Ge", 0.2512, 0.0023, 0.3389], ["Si", 0.0032, 0.754, 0.338], ["Ge", 0.2552, 0.5043, 0.338], ["Si", 0.5048, 0.2589, 0.3376], ["Ge", 0.7468, 0.9961, 0.3373], ["Si", 0.5031, 0.7566, 0.337], ["Ge", 0.7595, 0.5043, 0.3415], ["Si", 0.1236, 0.1264, 0.2945], ["Si", 0.3764, 0.3736, 0.2945], ["Si", 0.1236, 0.6264, 0.2945], ["Si", 0.3764, 0.8736, 0.2945], ["Si", 0.6236, 0.1264, 0.2945], ["Si", 0.8764, 0.3736, 0.2945], ["Si", 0.6236, 0.6264, 0.2945], ["Si", 0.8764, 0.8736, 0.2945], ["Si", 0.9986, 0.0014, 0.2534], ["Si", 0.2514, 0.2486, 0.2534], ["Si", 0.9986, 0.5014, 0.2534], ["Si", 0.2514, 0.7486, 0.2534], ["Si", 0.4986, 0.0014, 0.2534], ["Si", 0.7514, 0.2486, 0.2534], ["Si", 0.4986, 0.5014, 0.2534], ["Si", 0.7514, 0.7486, 0.2534], ["Ge", 0.1236, 0.3736, 0.2113], ["Si", 0.3764, 0.1264, 0.2113], ["Ge", 0.1236, 0.8736, 0.2113], ["Si", 0.3764, 0.6264, 0.2113], ["Ge", 0.6236, 0.3736, 0.2113], ["Si", 0.8764, 0.1264, 0.2113], ["Ge", 0.6236, 0.8736, 0.2113], ["Si", 0.8764, 0.6264, 0.2113], ["Si", 0.9986, 0.2486, 0.1683], ["Ge", 0.2514, 0.0014, 0.1683], ["Si", 0.9986, 0.7486, 0.1683], ["Ge", 0.2514, 0.5014, 0.1683], ["Si", 0.4986, 0.2486, 0.1683], ["Ge", 0.7514, 0.0014, 0.1683], ["Si", 0.4986, 0.7486, 0.1683], ["Ge", 0.7514, 0.5014, 0.1683], ["Si", 0.1236, 0.1264, 0.1262], ["Si", 0.3764, 0.3736, 0.1262], ["Si", 0.1236, 0.6264, 0.1262], ["Si", 0.3764, 0.8736, 0.1262], ["Si", 0.6236, 0.1264, 0.1262], ["Si", 0.8764, 0.3736, 0.1262], ["Si", 0.6236, 0.6264, 0.1262], ["Si", 0.8764, 0.8736, 0.1262], ["Si", 0.9959, 0.0031, 0.0883], ["Si", 0.2501, 0.2522, 0.0857], ["Si", 0.0048, 0.4949, 0.0847], ["Si", 0.2556, 0.7421, 0.0867], ["Si", 0.5053, 0.999, 0.0848], ["Si", 0.7517, 0.2491, 0.0834], ["Si", 0.5024, 0.501, 0.0843], ["Si", 0.7464, 0.7499, 0.0835], ["Ge", 0.1254, 0.3671, 0.0393], ["Si", 0.3842, 0.1333, 0.0471], ["Ge", 0.1178, 0.8669, 0.0522], ["Si", 0.3861, 0.6341, 0.0423], ["Ge", 0.6198, 0.368, 0.0406], ["Si", 0.8844, 0.1252, 0.0438], ["Ge", 0.6169, 0.8717, 0.0373], ["Si", 0.8789, 0.6207, 0.0463], ["Si", 0.0318, 0.2071, 0.999], ["Ge", 0.2437, 0.0026, 0.0156], ["Si", 0.9875, 0.7617, 0.0084], ["Ge", 0.2874, 0.4779, 0.0029], ["Si", 0.4818, 0.2546, 0.9969], ["Ge", 0.7831, 0.978, 0.0001], ["Si", 0.45, 0.7946, 0.9952], ["Ge", 0.7438, 0.5109, 0.0024], ["Ge", 0.823, 0.757, 0.8754], ["O", 0.0675, 0.9702, 0.6114], ["O", 0.179, 0.2281, 0.9119], ["O", 0.3458, 0.8978, 0.9898], ["O", 0.5538, 0.9891, 0.616], ["Ge", 0.1198, 0.0845, 0.8958], ["O", 0.9711, 0.6223, 0.7549], ["O", 0.1211, 0.8846, 0.7615], ["O", 0.5074, 0.8998, 0.7342], ["O", 0.7718, 0.75, 0.4861], ["O", 0.8027, 0.9849, 0.6193], ["Ge", 0.7029, 0.1015, 0.7713], ["Ge", 0.1233, 0.5917, 0.6605], ["O", 0.4788, 0.6673, 0.7498], ["O", 0.3541, 0.3421, 0.6349], ["O", 0.6228, 0.1237, 0.4365], ["O", 0.0256, 0.1106, 0.7373], ["O", 0.0754, 0.7051, 0.974], ["Ge", 0.6754, 0.8759, 0.6139], ["O", 0.6969, 0.8345, 0.6694], ["Ge", 0.5485, 0.1549, 0.9045], ["O", 0.9426, 0.8812, 0.7006], ["O", 0.8382, 0.1087, 0.8018], ["O", 0.8747, 0.3599, 0.8803], ["O", 0.6563, 0.2443, 0.755], ["O", 0.2959, 0.7871, 0.4679], ["O", 0.5859, 0.8113, 0.8202], ["Ge", 0.603, 0.6554, 0.9313], ["O", 0.0009, 0.0069, 0.4702], ["O", 0.6416, 0.4951, 0.5832], ["Ca", 0.489, 0.7665, 0.6836], ["O", 0.6747, 0.2526, 0.5632], ["O", 0.2554, 0.3597, 0.8389], ["O", 0.421, 0.8975, 0.5428], ["Ge", 0.2973, 0.7099, 0.5889], ["O", 0.8932, 0.8618, 0.9924], ["O", 0.9299, 0.9017, 0.5453], ["O", 0.7863, 0.4197, 0.9604], ["O", 0.4392, 0.2562, 0.8826], ["O", 0.1531, 0.6834, 0.8948], ["O", 0.7465, 0.0155, 0.7292], ["Ge", 0.0875, 0.8284, 0.8917], ["O", 0.5939, 0.061, 0.8074], ["O", 0.9779, 0.6296, 0.6428], ["O", 0.6818, 0.762, 0.9007], ["Ge", 0.624, 0.3842, 0.543], ["Ca", 0.7145, 0.1909, 0.6238], ["O", 0.1719, 0.6458, 0.7079], ["Ge", 0.9689, 0.1766, 0.7841], ["O", 0.69, 0.853, 0.5602], ["O", 0.3454, 0.3239, 0.4569], ["O", 0.1526, 0.6148, 0.4344], ["Ge", 0.9116, 0.3779, 0.932], ["O", 0.6553, 0.481, 0.7265], ["Ge", 0.1372, 0.6072, 0.525], ["O", 0.9608, 0.0979, 0.8872], ["O", 0.5756, 0.3025, 0.6707], ["Ge", 0.127, 0.5949, 0.7568], ["O", 0.4657, 0.5439, 0.4688], ["O", 0.5134, 0.4663, 0.803], ["Ge", 0.6072, 0.9499, 0.8458], ["O", 0.7549, 0.7515, 0.7474], ["Ge", 0.5152, 0.5085, 0.7541], ["O", 0.5181, 0.0055, 0.8872], ["Ge", 0.0661, 0.9615, 0.7201], ["O", 0.2191, 0.0053, 0.5143], ["O", 0.9617, 0.3577, 0.5225], ["Ge", 0.3371, 0.9202, 0.4958], ["O", 0.8418, 0.6652, 0.5693], ["O", 0.0774, 0.5435, 0.5699], ["O", 0.4946, 0.5534, 0.6519], ["O", 0.528, 0.1747, 0.9581], ["O", 0.143, 0.194, 0.6573], ["Ca", 0.4354, 0.4696, 0.8609], ["O", 0.0356, 0.4708, 0.9426], ["Ge", 0.5395, 0.5984, 0.6014], ["Ge", 0.1106, 0.3692, 0.8073], ["O", 0.4134, 0.6178, 0.5695], ["O", 0.0857, 0.2099, 0.8194], ["O", 0.2445, 0.0777, 0.8588], ["Ge", 0.8146, 0.7905, 0.5349], ["O", 0.1736, 0.1532, 0.4475], ["O", 0.7179, 0.4506, 0.5043], ["Ge", 0.8106, 0.0623, 0.8995], ["O", 0.1875, 0.9676, 0.6853], ["O", 0.2465, 0.6208, 0.6299], ["Ge", 0.4858, 0.8133, 0.7763], ["O", 0.2668, 0.5458, 0.954], ["Ge", 0.1007, 0.1127, 0.497], ["O", 0.3139, 0.074, 0.6105], ["Ge", 0.6865, 0.3305, 0.7109], ["O", 0.7645, 0.0273, 0.9494], ["Ge", 0.9303, 0.0025, 0.5865], ["O", 0.4468, 0.9892, 0.4649], ["O", 0.5549, 0.5268, 0.9092], ["O", 0.342, 0.8351, 0.6194], ["O", 0.7928, 0.5351, 0.8087], ["Ge", 0.7859, 0.8703, 0.7118], ["O", 0.7601, 0.9476, 0.8648], ["O", 0.2367, 0.4932, 0.5099], ["Ge", 0.1805, 0.0455, 0.6384], ["O", 0.1151, 0.8764, 0.8421], ["Ca", 0.0033, 0.3037, 0.7028], ["O", 0.1431, 0.9472, 0.9228], ["O", 0.8534, 0.8763, 0.4296], ["O", 0.961, 0.3302, 0.7705], ["O", 0.9015, 0.4102, 0.6034], ["Ge", 0.4125, 0.958, 0.5921], ["O", 0.4077, 0.435, 0.72], ["O", 0.1236, 0.4292, 0.6633], ["O", 0.675, 0.6403, 0.9802], ["O", 0.358, 0.8605, 0.8064], ["O", 0.8064, 0.2472, 0.4631], ["O", 0.3862, 0.3601, 0.9851], ["O", 0.8695, 0.604, 0.8882], ["Ge", 0.8502, 0.382, 0.4856], ["O", 0.0412, 0.4868, 0.8354], ["O", 0.4829, 0.7502, 0.9499], ["O", 0.8133, 0.2848, 0.6846], ["Ge", 0.1993, 0.3235, 0.6305], ["O", 0.1365, 0.1057, 0.99], ["O", 0.2019, 0.7391, 0.5477], ["O", 0.9585, 0.2438, 0.9576], ["O", 0.2042, 0.6683, 0.796], ["Ge", 0.2054, 0.8273, 0.8017], ["Ge", 0.938, 0.5657, 0.594], ["O", 0.7017, 0.1823, 0.8915], ["O", 0.0137, 0.645, 0.4935], ["O", 0.1398, 0.3043, 0.582], ["Ge", 0.9814, 0.3037, 0.5713], ["Ge", 0.4549, 0.4082, 0.6699], ["O", 0.4661, 0.3772, 0.5322], ["Ge", 0.8436, 0.6688, 0.7825], ["O", 0.917, 0.1651, 0.5878], ["O", 0.9416, 0.4594, 0.4502], ["Ge", 0.2831, 0.2298, 0.8688], ["O", 0.5753, 0.7433, 0.6181], ["O", 0.6464, 0.6467, 0.4344], ["O", 0.9337, 0.8338, 0.9046], ["Ge", 0.1258, 0.5975, 0.9384], ["Ge", 0.3762, 0.4365, 0.493], ["O", 0.8687, 0.7689, 0.8236], ["Ge", 0.8876, 0.4938, 0.85], ["O", 0.1688, 0.4411, 0.7623]]}, "structure_after_r2scan": {"lattice_angstrom": [[10.99, 0.0, 0.0], [0.0, 10.99, 0.0], [0.0, 0.0, 32.652]], "sites_fractional": [["Si", 0.9613, 0.9741, 0.4209], ["Si", 0.2516, 0.2563, 0.4247], ["Si", 0.0007, 0.5848, 0.438], ["Si", 0.2374, 0.7282, 0.4199], ["Si", 0.5054, 0.0256, 0.4198], ["Si", 0.7232, 0.2121, 0.4178], ["Si", 0.5345, 0.5525, 0.4212], ["Si", 0.7527, 0.7586, 0.4284], ["Ge", 0.1292, 0.3695, 0.3779], ["Si", 0.3696, 0.1363, 0.3776], ["Ge", 0.1214, 0.8763, 0.3826], ["Si", 0.3832, 0.6333, 0.3779], ["Ge", 0.6221, 0.3793, 0.3849], ["Si", 0.8718, 0.1202, 0.377], ["Ge", 0.6185, 0.8754, 0.3818], ["Si", 0.8799, 0.6429, 0.3808], ["Si", 0.9967, 0.2479, 0.3368], ["Ge", 0.249, 0.0007, 0.3376], ["Si", 0.0038, 0.754, 0.3366], ["Ge", 0.2545, 0.5029, 0.337], ["Si", 0.5012, 0.2565, 0.3375], ["Ge", 0.7463, 0.996, 0.3358], ["Si", 0.5015, 0.7546, 0.3357], ["Ge", 0.7559, 0.5015, 0.34], ["Si", 0.1236, 0.1264, 0.2945], ["Si", 0.3764, 0.3736, 0.2945], ["Si", 0.1236, 0.6264, 0.2945], ["Si", 0.3764, 0.8736, 0.2945], ["Si", 0.6236, 0.1264, 0.2945], ["Si", 0.8764, 0.3736, 0.2945], ["Si", 0.6236, 0.6264, 0.2945], ["Si", 0.8764, 0.8736, 0.2945], ["Si", 0.9986, 0.0014, 0.2534], ["Si", 0.2514, 0.2486, 0.2534], ["Si", 0.9986, 0.5014, 0.2534], ["Si", 0.2514, 0.7486, 0.2534], ["Si", 0.4986, 0.0014, 0.2534], ["Si", 0.7514, 0.2486, 0.2534], ["Si", 0.4986, 0.5014, 0.2534], ["Si", 0.7514, 0.7486, 0.2534], ["Ge", 0.1236, 0.3736, 0.2113], ["Si", 0.3764, 0.1264, 0.2113], ["Ge", 0.1236, 0.8736, 0.2113], ["Si", 0.3764, 0.6264, 0.2113], ["Ge", 0.6236, 0.3736, 0.2113], ["Si", 0.8764, 0.1264, 0.2113], ["Ge", 0.6236, 0.8736, 0.2113], ["Si", 0.8764, 0.6264, 0.2113], ["Si", 0.9986, 0.2486, 0.1683], ["Ge", 0.2514, 0.0014, 0.1683], ["Si", 0.9986, 0.7486, 0.1683], ["Ge", 0.2514, 0.5014, 0.1683], ["Si", 0.4986, 0.2486, 0.1683], ["Ge", 0.7514, 0.0014, 0.1683], ["Si", 0.4986, 0.7486, 0.1683], ["Ge", 0.7514, 0.5014, 0.1683], ["Si", 0.1236, 0.1264, 0.1262], ["Si", 0.3764, 0.3736, 0.1262], ["Si", 0.1236, 0.6264, 0.1262], ["Si", 0.3764, 0.8736, 0.1262], ["Si", 0.6236, 0.1264, 0.1262], ["Si", 0.8764, 0.3736, 0.1262], ["Si", 0.6236, 0.6264, 0.1262], ["Si", 0.8764, 0.8736, 0.1262], ["Si", 0.9985, 0.9989, 0.0872], ["Si", 0.2487, 0.2524, 0.0852], ["Si", 0.0045, 0.4943, 0.0843], ["Si", 0.254, 0.7421, 0.0862], ["Si", 0.5045, 0.9991, 0.0844], ["Si", 0.7526, 0.2475, 0.0829], ["Si", 0.5028, 0.5, 0.0836], ["Si", 0.744, 0.751, 0.0837], ["Ge", 0.1219, 0.365, 0.0374], ["Si", 0.3792, 0.1299, 0.0465], ["Ge", 0.1162, 0.8611, 0.0484], ["Si", 0.3828, 0.6315, 0.0415], ["Ge", 0.6194, 0.3648, 0.039], ["Si", 0.8831, 0.1202, 0.0426], ["Ge", 0.6139, 0.8708, 0.036], ["Si", 0.8762, 0.6213, 0.0471], ["Si", 0.0306, 0.2, 0.998], ["Ge", 0.243, 0.9986, 0.0133], ["Si", 0.9791, 0.7567, 0.0058], ["Ge", 0.2861, 0.4747, 0.0019], ["Si", 0.4752, 0.2522, 0.9972], ["Ge", 0.7811, 0.9735, 0.9992], ["Si", 0.4465, 0.7899, 0.9945], ["Ge", 0.7466, 0.5095, 0.0027], ["Ge", 0.81, 0.7489, 0.8729], ["O", 0.0551, 0.9552, 0.6057], ["O", 0.1728, 0.2112, 0.9124], ["O", 0.3448, 0.8952, 0.986], ["O", 0.5418, 0.9708, 0.6121], ["Ge", 0.1018, 0.0743, 0.8949], ["O", 0.9453, 0.6071, 0.751], ["O", 0.0927, 0.8541, 0.7569], ["O", 0.5094, 0.8794, 0.7318], ["O", 0.7622, 0.746, 0.4804], ["O", 0.7904, 0.9711, 0.6142], ["Ge", 0.6806, 0.0843, 0.7714], ["Ge", 0.1002, 0.5724, 0.6562], ["O", 0.4659, 0.6508, 0.7483], ["O", 0.334, 0.3319, 0.6319], ["O", 0.6147, 0.1194, 0.4325], ["O", 0.0056, 0.0958, 0.7347], ["O", 0.048, 0.6862, 0.9688], ["Ge", 0.6659, 0.8602, 0.6104], ["O", 0.6808, 0.8302, 0.667], ["Ge", 0.5376, 0.1402, 0.9057], ["O", 0.9201, 0.8683, 0.6965], ["O", 0.8157, 0.1022, 0.8008], ["O", 0.8608, 0.349, 0.8795], ["O", 0.6197, 0.2154, 0.7501], ["O", 0.285, 0.776, 0.4655], ["O", 0.5585, 0.7948, 0.821], ["Ge", 0.5978, 0.647, 0.9315], ["O", 0.0021, 0.0135, 0.4656], ["O", 0.6314, 0.4739, 0.581], ["Ca", 0.4883, 0.7448, 0.6814], ["O", 0.6603, 0.2331, 0.5576], ["O", 0.2443, 0.348, 0.8406], ["O", 0.4127, 0.8828, 0.5399], ["Ge", 0.2856, 0.6871, 0.587], ["O", 0.8895, 0.858, 0.9871], ["O", 0.9162, 0.8927, 0.5397], ["O", 0.7965, 0.4243, 0.9596], ["O", 0.4283, 0.2392, 0.8809], ["O", 0.1472, 0.674, 0.8924], ["O", 0.7365, 0.001, 0.7301], ["Ge", 0.0774, 0.8155, 0.8887], ["O", 0.5714, 0.0377, 0.8064], ["O", 0.9615, 0.6162, 0.6346], ["O", 0.6679, 0.7516, 0.8971], ["Ge", 0.6159, 0.3688, 0.5392], ["Ca", 0.6861, 0.171, 0.6193], ["O", 0.1442, 0.6221, 0.7042], ["Ge", 0.9332, 0.1806, 0.7769], ["O", 0.677, 0.8399, 0.5562], ["O", 0.354, 0.341, 0.4469], ["O", 0.1459, 0.6082, 0.4264], ["Ge", 0.9128, 0.3686, 0.9305], ["O", 0.6309, 0.457, 0.7255], ["Ge", 0.1305, 0.6028, 0.5188], ["O", 0.9456, 0.0904, 0.884], ["O", 0.548, 0.2848, 0.6692], ["Ge", 0.0995, 0.5749, 0.7536], ["O", 0.4735, 0.5487, 0.4672], ["O", 0.4779, 0.4463, 0.8015], ["Ge", 0.5889, 0.9324, 0.8469], ["O", 0.734, 0.7308, 0.7439], ["Ge", 0.4917, 0.4902, 0.753], ["O", 0.5007, 0.9924, 0.8876], ["Ge", 0.0422, 0.9465, 0.7185], ["O", 0.2164, 0.9962, 0.5111], ["O", 0.9608, 0.3388, 0.5154], ["Ge", 0.3315, 0.9085, 0.4928], ["O", 0.8303, 0.6488, 0.5601], ["O", 0.0652, 0.5313, 0.5612], ["O", 0.4802, 0.5368, 0.6492], ["O", 0.5193, 0.1685, 0.958], ["O", 0.1245, 0.1762, 0.652], ["Ca", 0.4296, 0.4564, 0.8637], ["O", 0.0474, 0.4508, 0.927], ["Ge", 0.5307, 0.5785, 0.5991], ["Ge", 0.1102, 0.3649, 0.8102], ["O", 0.4046, 0.5995, 0.5672], ["O", 0.0516, 0.2177, 0.8111], ["O", 0.2124, 0.0752, 0.8525], ["Ge", 0.8013, 0.7814, 0.5298], ["O", 0.1735, 0.1778, 0.4554], ["O", 0.7123, 0.44, 0.5022], ["Ge", 0.7966, 0.0517, 0.8979], ["O", 0.1632, 0.9504, 0.6828], ["O", 0.2269, 0.5971, 0.6262], ["Ge", 0.4724, 0.798, 0.7742], ["O", 0.2633, 0.5436, 0.9525], ["Ge", 0.0951, 0.105, 0.4993], ["O", 0.2997, 0.0498, 0.6089], ["Ge", 0.6649, 0.307, 0.7089], ["O", 0.7508, 0.0194, 0.9475], ["Ge", 0.9177, 0.9917, 0.5815], ["O", 0.4425, 0.9745, 0.4614], ["O", 0.5547, 0.5181, 0.9078], ["O", 0.3374, 0.81, 0.6171], ["O", 0.7724, 0.52, 0.8081], ["Ge", 0.7658, 0.8565, 0.711], ["O", 0.7449, 0.9374, 0.8625], ["O", 0.2341, 0.4937, 0.5025], ["Ge", 0.1634, 0.0265, 0.6359], ["O", 0.1014, 0.8585, 0.8381], ["Ca", 0.9693, 0.276, 0.6934], ["O", 0.1335, 0.9354, 0.919], ["O", 0.8544, 0.8742, 0.4259], ["O", 0.8885, 0.3107, 0.7531], ["O", 0.89, 0.3964, 0.5945], ["Ge", 0.3993, 0.937, 0.5897], ["O", 0.3814, 0.428, 0.7175], ["O", 0.0962, 0.4103, 0.6586], ["O", 0.6782, 0.6364, 0.9779], ["O", 0.3347, 0.8503, 0.7965], ["O", 0.7985, 0.2394, 0.4599], ["O", 0.3836, 0.3577, 0.9815], ["O", 0.861, 0.5984, 0.8853], ["Ge", 0.8437, 0.3743, 0.4818], ["O", 0.0202, 0.4806, 0.8302], ["O", 0.4773, 0.7405, 0.949], ["O", 0.7788, 0.263, 0.6759], ["Ge", 0.1806, 0.3087, 0.6271], ["O", 0.1336, 0.0986, 0.9861], ["O", 0.1957, 0.728, 0.5453], ["O", 0.9574, 0.2339, 0.9554], ["O", 0.1863, 0.6479, 0.7907], ["Ge", 0.1847, 0.8069, 0.7969], ["Ge", 0.9263, 0.5513, 0.5858], ["O", 0.6857, 0.1688, 0.888], ["O", 0.0114, 0.643, 0.4858], ["O", 0.1298, 0.2921, 0.5775], ["Ge", 0.973, 0.2858, 0.5647], ["Ge", 0.4331, 0.3944, 0.6684], ["O", 0.4595, 0.3671, 0.5261], ["Ge", 0.8214, 0.652, 0.7808], ["O", 0.902, 0.1532, 0.5838], ["O", 0.9291, 0.4553, 0.4457], ["Ge", 0.2729, 0.2136, 0.8695], ["O", 0.5784, 0.7196, 0.6157], ["O", 0.6492, 0.6418, 0.4265], ["O", 0.923, 0.8286, 0.8996], ["Ge", 0.1208, 0.5862, 0.9361], ["Ge", 0.3772, 0.4406, 0.4879], ["O", 0.8441, 0.7588, 0.8197], ["Ge", 0.8702, 0.4817, 0.8496], ["O", 0.138, 0.4196, 0.7602]]}, "definitions": "The barrier for holes is the channel's valence edge less the insulator's, and that for electrons is the insulator's conduction edge less the channel's. By our own rule, the glass's valence edge passes over one filled level for every 20 anions, which in oxides usually puts it 0.2 to 0.7 eV under the highest, and with nitrogen can put it further. Its conduction edge passes over up to as many empty levels that are spread over fewer than ten atoms.", "notes_on_the_results": {"why_null": "Most of this design's stacks have no gap, so charge can cross their interfaces and pin the line-up. The mean barriers are left null, as are those of each stack with no gap."}, "run_times": ["r²SCAN and HSE06 on the channel's crystal in our DFT code (8 atoms): 120 s on 16 vCPUs (Intel Xeon).", "melt, quench and vibrations of the glass with PET-MAD, 6 runs (116 atoms): 1,270 to 2,792 s each on 4 vCPUs (AMD EPYC, Intel Xeon).", "r²SCAN relaxation of the glass in our DFT code, 6 runs (116 atoms): 188 to 1,297 s each on 16 vCPUs (AMD EPYC, Intel Xeon).", "levels of the glass in our DFT code, once with HSE06 and twice with dielectric-dependent PBE0, 6 runs (116 atoms): 676 to 1,976 s each on 16 vCPUs (AMD EPYC, Intel Xeon).", "melt and quench of the insulator on the channel with PET-MAD, 10 runs (232 atoms): 1,147 to 1,964 s each on 16 vCPUs (AMD EPYC).", "r²SCAN relaxation of the stack in our DFT code, 10 runs (232 atoms): 251 to 409 s each on 16 vCPUs (AMD EPYC, Intel Xeon)."]}